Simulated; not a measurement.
{"formula": "Ba2Se3S", "space_group": "P1", "property": "effective masses", "method": {"name": "r²SCAN+rVV10 without spin–orbit coupling or phonons, as the bare bands' conductivity masses, averaged over each edge's carriers at 300 K", "program": "The DFT code and BoltzTraP2 26.3.1", "known_error": "In our tests against HSE06 with spin–orbit coupling, r²SCAN's mean masses were 8% off for the electrons of 12 semiconductors and 13% off for the holes of nine, which were mostly too light."}, "notes": ["A carrier's mass is the harmonic mean over directions.", "The distance to the next band is the least at one k-point, among the states within 0.1 eV of the edge.", "Coordinates of k are in the reciprocal axes of the conventional cell.", "The remaining notes are on the crystal's structure and ground state.", "The gap in r²SCAN+rVV10 is typically 20 to 30% too narrow, by our tests."], "structure": {"cell": {"a": 4.877, "b": 5.402, "c": 8.501, "alpha": 85.95, "beta": 73.9, "gamma": 63.67}, "sites": [["Ba", "1a", 0, 0, 0], ["Ba", "1a", 0.2397, 0.4988, 0.4918], ["Se", "1a", 0.6194, 0.0321, 0.7171], ["Se", "1a", 0.6194, 0.4638, 0.7746], ["Se", "1a", 0.839, 0.5493, 0.2227], ["S", "1a", 0.3908, 0.9561, 0.2679]], "relaxed_in": "r²SCAN+rVV10", "starting_structure": "a calculated one from the Open Quantum Materials Database"}, "values": {"electron_mass_mₑ": 0.26, "electron_masses_by_direction_mₑ": {"along b": 0.089, "at 19° from the normal to the bc plane": 7.8, "at 3° from the normal to the ab plane": 13}, "electron_density_of_states_mass_mₑ": 2.7, "effective_density_of_conduction_states_at_300_K_per_cm3": 1.1e+20, "conduction_bottom_at": "near k = (0.4, 0.5, 0.32)", "distance_to_the_next_conduction_band_eV": 0.21, "hole_mass_mₑ": 1.5, "hole_masses_by_direction_mₑ": {"at 6° from the normal to the ac plane": 0.7, "at 18° from a": 2.0, "along c": 8.3}, "hole_density_of_states_mass_mₑ": 2.2, "effective_density_of_valence_states_at_300_K_per_cm3": 8.2e+19, "valence_top_at": "zone-boundary point k = (0.5, 0, 0)", "distance_to_the_next_valence_band_eV": 0.24}, "ground_state": {"method": "r²SCAN+rVV10", "program": "dft", "energy_above_hull_meV_per_atom": 24, "magnetic_order": "none"}, "run_times": {"this_property": ["r²SCAN+rVV10 single point with band energies, 5 runs (6 atoms, 60 k-points): from 16 s (bands at 162 k-points) to 25 s (bands at 269 k-points) on 16 vCPUs (AMD EPYC), summing to 1.7 min.", "r²SCAN+rVV10 single point with band energies (6 atoms, 60 k-points, bands at 1 k-point): 16 s on 4 vCPUs (AMD EPYC).", "BoltzTraP2, band interpolation and Boltzmann transport (6 atoms, 4 bands, 687 irreducible k-points): 13 s on 4 vCPUs (AMD EPYC).", "Together these used 29 vCPU-minutes."]}}